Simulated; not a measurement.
{"formula": "CoPS3", "space_group": "C2/m", "property": "sound speeds, the Debye temperature, and rough estimates of the thermal conductivity", "method": {"name": "Christoffel's equation for sound, starting from the crystal as relaxed in RPBE", "program": "dft", "in_general": "The elastic constants, from strained cells in the ground state's own method, give the speeds and the Debye temperature. Cahill's model gives the conductivity of a glass, and Slack's formula a rough one for the crystal, with no scattering calculated and the anharmonicity guessed from Poisson's ratio. In our test on 51 measured crystals, with r²SCAN's elastic constants, Slack's was typically off by a factor of 2.6, either way. The ground state's own program gives the stresses. Our own scripts fit the elastic constants to them, and apply the published formulas.", "caveats": ["The ground state's runs didn't search the filling of the open d or f shell, so a state of lower energy, perhaps with a gap, may have been missed."]}, "caution": "Some of these results are doubtful; see the notes after them.", "structure": {"cell": {"a": 5.838, "b": 10.111, "c": 8.59, "beta": 108.79}, "sites": [["Co", "4g", 0, 0.1665, 0], ["P", "4i", 0.4363, 0, 0.8658], ["S", "4i", 0.2322, 0, 0.1784], ["S", "8j", 0.2393, 0.176, 0.8215]], "relaxed_in": "RPBE", "starting_structure": "a calculated one from the Materials Project"}, "values": {"longitudinal_sound_speed_of_a_polycrystal_in_km/s": null, "shear_sound_speed_of_a_polycrystal_in_km/s": null, "Debye_mean_of_the_sound_speeds_in_km/s": null, "highest_sound_speed_in_any_direction_in_km/s": null, "lowest_sound_speed_in_any_direction_in_km/s": null, "acoustic_impedance_of_a_polycrystal_in_MRayl": null, "Debye_temperature_from_the_elastic_constants_in_K": null, "least_lattice_thermal_conductivity_at_300_K_by_Cahill's_model_in_W/(m_K)": null, "lattice_thermal_conductivity_at_300_K_by_Slack's_formula_in_W/(m_K)": null}, "notes_on_the_results": {"notes": ["Sound, from the elastic constants by the DFT code's RPBE: there are no speeds to give.", "Elastic constants in GPa (atoms relaxed under strains of about 2%, x along a and y in the plane of a and b, averaged over magnetic domains): C₁₁ = 109, C₁₂ = 31.9, C₁₃ = 0.4, C₂₂ = 110, C₂₃ = 0.3, C₃₃ = 1.4, C₄₄ = 0.0, C₅₅ = 0.0, C₆₆ = 38.3, C₁₅ = 0.0, C₂₅ = 0.0, C₃₅ = 0.1, C₄₆ = 0.0.", "No moduli are given, since the strain ε₄ costs too little to tell whether the crystal is mechanically stable."], "on_the_method": {"caveats": ["Its layers, chains or molecules are all but unbound in this functional, so its volume probably depends on where the relaxation stopped."]}}, "run_times": {"this_calculation": ["RPBE relaxation in a fixed cell for the elastic constants, 13 runs (20 atoms, 378 k-points, spin-polarised): from 8.2 min to 24 min (both of those: 7 steps) on 16 vCPUs, summing to 2.6 h."]}}